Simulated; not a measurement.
{"formula": "Ag2Zn2Ga3", "space_group": "C2/m", "property": "plasma frequency and Fermi velocity", "method": {"name": "r²SCAN", "program": "The DFT code and BoltzTraP2 26.3.1", "known_error": "In our tests on 28 metals, its plasma frequencies missed the measured ones by 13% in the median and were mostly too high, most of all in the magnets Fe and FeSn, at 1.7 and 2.6 times the measured."}, "notes": ["BoltzTraP2 interpolated the bands from 1326 irreducible k-points. The sums over the Fermi surface are at 300 K, without spin–orbit coupling. The plasma frequency is Drude's, unscreened. All electrons are taken to have one mean free path λ, which isn't calculated. Correlations that make electrons heavier are left out."], "values": {"plasma_frequency_eV": 7.34, "rms_fermi_velocity_1e5_m_per_s": 11.5, "resistivity_times_mean_free_path_1e-16_ohm_m2": 11.1, "lowest_plasma_frequency_eV": 5.6, "highest_plasma_frequency_eV": 8.12, "resistivity_times_mean_free_path_along_best_axis_1e-16_ohm_m2": 9.38, "resistivity_times_mean_free_path_along_worst_axis_1e-16_ohm_m2": 17.1}, "structure": {"cell": {"a": 8.588, "b": 3.92, "c": 6.948, "beta": 88.53}, "sites": [["Ag", "4i", 0.2889, 0, 0.8453], ["Zn", "4i", 0.418, 0, 0.2665], ["Ga", "2a", 0, 0, 0], ["Ga", "4i", 0.1423, 0, 0.4375]], "relaxed_in": "r²SCAN", "starting_structure": "a calculated one from the Alexandria database"}, "ground_state": {"method": "r²SCAN", "program": "dft", "energy_above_hull_meV_per_atom": 100, "magnetic_order": "none"}, "notes_on_the_results": {"notes": ["The plasma frequency is 8.12 eV along b, 8.02 at 17° from c and 5.60 at 17° from the normal to the bc plane, with a root mean square of 7.34. On their own k-mesh, these sums have 0.26 states per eV and atom at the Fermi level.", "The resistivity times λ is 9.38 × 10⁻¹⁶ Ω m² along b, 9.42 at 17° from c and 17.1 at 17° from the normal to the bc plane, with a harmonic mean of 11.1."]}, "run_times": {"this_property": ["r²SCAN single point with band energies, 5 runs (7 atoms, 360 k-points): from 9 s (bands at 184 k-points) to 18 s (bands at 1,326 k-points) on 16 vCPUs (AMD EPYC), summing to 65 s.", "BoltzTraP2, band interpolation and Boltzmann transport, 3 runs (7 atoms, 6 bands): from 10 s (184 irreducible k-points) to 14 s (1,326 irreducible k-points) on 4 vCPUs (AMD EPYC), summing to 38 s.", "Together these used 20 vCPU-minutes."]}}